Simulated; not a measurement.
{"formula": "HfH2", "space_group": "I4/mmm", "property": "Seebeck coefficient against doping and temperature", "of": {"carriers": "electrons"}, "method": {"name": "Boltzmann equation at a constant relaxation time, on HSE06's bands with spin–orbit coupling, as our own script fitted them to its levels and r²SCAN's", "program": "The DFT code and BoltzTraP2 26.3.1", "known_error": "In our tests on five undoped semimetals at 300 K, it had the wrong sign in two, and missed the measured coefficients by 8 to 79 μV/K, while it gave another, Fe₂VAl, a false gap of about 1 eV. In later tests with the DFT code on ScAs and WSi₂, whose bands overlap by over 1 eV, it had the right signs, and missed their small coefficients by up to 7 μV/K. Our only test on a doped crystal whose bands overlap by over 0.1 eV in r²SCAN was Cu₃SbSe₄, which is really a semiconductor, and there it missed measured coefficients by up to 370 μV/K."}, "notes": ["Each mass is that of one parabolic band with as many electrons and the same conductivity or Seebeck coefficient. Those are of the electrons alone, and count the undoped crystal's own among them.", "The values without an axis are for grains of all orientations side by side.", "While one sign of carrier conducts, the coefficient depends on how the relaxation time changes with energy, and not on its length. The second set of values has scattering in proportion to the density of states, which in doped crystals missed measurements by more, nearly always falling short, and sometimes had the wrong sign. Among undoped semimetals it had the measured sign in CoSi, NbP, NbAs, TaAs and ScAs, but on r²SCAN's bands not in Fe₂VAl.", "Doping only moves the Fermi level in the static crystal's bands, which is crude at 10²¹ per cm³. Phonon drag and polarons are left out, and whether the crystal can be so doped or so heated isn't calculated."], "caution": "Some of these results are doubtful; see the notes after them.", "structure": {"cell": {"a": 3.465, "c": 4.308}, "sites": [["Hf", "2a", 0, 0, 0], ["H", "4d", 0, 0.5, 0.25]], "relaxed_in": "r²SCAN", "starting_structure": "a measured one from the Crystallography Open Database"}, "values": {"net_doping_per_cm3": [1e+18, 1e+19, 1e+20, 1e+21], "seebeck_coefficient_microvolt_per_K": {"300 K": [-5, -5, -5, -6], "600 K": [-10, -11, -11, -13], "900 K": [-17, -17, -17, -21]}, "seebeck_coefficient_with_scattering_by_density_of_states_microvolt_per_K": {"300 K": [-10, -10, -10, -10], "600 K": [-22, -22, -22, -22], "900 K": [-32, -32, -32, -30]}, "seebeck_coefficient_by_axis_microvolt_per_K": {"a": {"300 K": [-5, -5, -5, -6], "600 K": [-10, -10, -11, -13], "900 K": [-16, -16, -17, -21]}, "c": {"300 K": [-5, -5, -5, -5], "600 K": [-11, -11, -11, -12], "900 K": [-18, -18, -18, -20]}}, "conductivity_over_relaxation_time_1e18_per_ohm_m_s": {"300 K": [280, 280, 280, 290], "600 K": [280, 280, 280, 300], "900 K": [290, 290, 290, 300]}, "conductivity_over_relaxation_time_by_axis_1e18_per_ohm_m_s": {"a": {"300 K": [270, 270, 270, 290], "600 K": [270, 270, 280, 290], "900 K": [280, 280, 280, 300]}, "c": {"300 K": [290, 290, 290, 310], "600 K": [290, 290, 300, 310], "900 K": [300, 300, 300, 310]}}, "undoped_seebeck_coefficient_microvolt_per_K": {"300 K": -5, "600 K": -10, "900 K": -17}, "undoped_seebeck_coefficient_with_scattering_by_density_of_states_microvolt_per_K": {"300 K": -10, "600 K": -22, "900 K": -32}, "undoped_seebeck_coefficient_by_axis_microvolt_per_K": {"a": {"300 K": -5, "600 K": -10, "900 K": -16}, "c": {"300 K": -5, "600 K": -11, "900 K": -18}}, "undoped_conductivity_over_relaxation_time_1e18_per_ohm_m_s": {"300 K": 280, "600 K": 280, "900 K": 290}, "undoped_conductivity_over_relaxation_time_by_axis_1e18_per_ohm_m_s": {"a": {"300 K": 270, "600 K": 270, "900 K": 280}, "c": {"300 K": 290, "600 K": 290, "900 K": 300}}, "undoped_carriers_of_each_sign_per_cm3": {"300 K": 1.3e+21, "600 K": 1.4e+21, "900 K": 1.5e+21}, "fermi_level_above_the_conduction_band_bottom_eV": {"300 K": [0.42, 0.42, 0.42, 0.48], "600 K": [0.42, 0.42, 0.42, 0.49], "900 K": [0.42, 0.42, 0.43, 0.49]}, "conductivity_mass_in_electron_masses": {"300 K": [0.21, 0.21, 0.21, 0.23], "600 K": [0.22, 0.22, 0.22, 0.24], "900 K": [0.23, 0.23, 0.23, 0.25]}, "seebeck_mass_in_electron_masses": {"300 K": [1.0, 1.0, 1.0, 1.1], "600 K": [1.0, 1.0, 1.0, 1.1], "900 K": [1.1, 1.1, 1.1, 1.1]}, "highest_power_factor_over_relaxation_time_1e10_W_per_m_K2_s": {"300 K": 0.92, "600 K": 4.9, "900 K": 13}, "doping_at_that_power_factor_per_cm3": {"300 K": 1e+21, "600 K": 1e+21, "900 K": 1e+21}, "seebeck_coefficient_at_that_power_factor_microvolt_per_K": {"300 K": -6, "600 K": -13, "900 K": -21}, "overlap_of_these_bands_eV": 0.86}, "ground_state": {"method": "r²SCAN", "program": "dft", "energy_above_hull_meV_per_atom": 0, "magnetic_order": "none"}, "notes_on_the_results": {"notes": ["The bands are r²SCAN's, corrected by a fit to HSE06's own levels at 88 k-points. Near the edges the fit misses a point that is left out of it by about 6 meV, on average.", "The bands have an overlap of 0.86 eV, against an overlap of 0.85 eV in r²SCAN with spin–orbit coupling. A narrow gap or an overlap can change much with the method, and these results with it.", "Within 0.3 eV of their bottom, the conduction bands have minima at a point near k = (0.56, 0, 0.31) (8 valleys) and at Γ (one valley, 0.08 eV higher). Here k is in the reciprocal axes of the conventional cell. Valleys with a barrier of under 15 meV between them count as one.", "BoltzTraP2 interpolated the bands from 686 k-points that symmetry leaves distinct, and misses further points in and around the overlap by about 1 meV.", "If the real crystal has a gap, even HSE06 may leave it too narrow or closed, since the structure was relaxed without one, which can move the bonds that set it.", "The undoped crystal's own electrons and holes change the coefficient by 10 μV/K or more up to 10²¹ per cm³ at 300 K, up to 10²¹ at 600 K and up to 10²¹ at 900 K, and the second set's often at heavier doping and lower temperature too. Those values hang on the overlap, and on giving electrons and holes the same relaxation time.", "The undoped values hang on the overlap, and the coefficient above all on the assumption that electrons and holes have the same relaxation time.", "The highest power factor is sought among the dopings of 10¹⁷ to 10²¹ per cm³ that give the coefficient the carriers' own sign, and leave the Fermi level within 0.5 eV of the overlap. At 300, 600 and 900 K it is still rising at one of those limits. At 300, 600 and 900 K its coefficient is under 100 μV/K in size, so the carriers' own conduction of heat would leave a poor thermoelectric."]}, "run_times": {"this_property": ["r²SCAN+SOC single point with band energies, 6 runs (3 atoms, 2,000 k-points): from 8 s (bands at 27 k-points) to 19 s (bands at 289 k-points) on 4 vCPUs (Intel Xeon), summing to 74 s.", "Gaussian-process model of a hybrid's correction to the bands, 3 runs: 1 to 2 s each on 4 vCPUs (AMD EPYC), summing to 4 s.", "HSE06+SOC single point with band energies, 2 runs (3 atoms, 7×7×7 k-mesh, light settings): 13 s (bands at 28 k-points) and 15 s (bands at 20 k-points) on 16 vCPUs (AMD EPYC).", "BoltzTraP2, band interpolation and Boltzmann transport (3 atoms, 3 bands, 686 irreducible k-points): 15 s on 4 vCPUs (AMD EPYC).", "BoltzTraP2, band interpolation and search for valleys (3 atoms, 3 bands, 686 irreducible k-points): 13 s on 4 vCPUs (AMD EPYC).", "Together these used 15 vCPU-minutes."]}}